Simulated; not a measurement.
{"formula": "IrAgZn2", "space_group": "P4/mmm", "property": "optical response and colour of a metal", "method": {"name": "r²SCAN", "program": "dft", "known_error": "In our tests on 21 metals, its reflectance near 633 nm missed the measured one by 4 percentage points in the median, but by 19 to 28 in copper, TiN and AuAl₂, and in an earlier test by 38 in VN."}, "notes": ["The spectrum is that of independent particles, without local fields or spin–orbit coupling. The free electrons' damping isn't calculated, but taken as 0.1 eV. The transitions between bands are smeared by 0.1 eV, and their lifetimes, which would smooth peaks and dips, are left out.", "A reflectance is a flat surface's at normal incidence, and the colour is that of its mirror reflection in daylight. They and ε are means over polarisations. The film is free-standing and has that mean ε, and the sunlight is AM1.5G. The sphere is far smaller than the wavelength, and a value for a range is a mean over photon energy.", "r²SCAN puts the filled d bands of Ag too high, so any transitions from them begin too low, in a true metal by some tenths of an eV.", "The lowest plasmon is taken as the first energy at which ε₁ rises through zero with an ε₂ under 2, or under 5 if that zero is sharp."], "values": {"unscreened_plasma_energy_of_free_electrons_eV": 6.48, "least_unscreened_plasma_energy_over_polarisations_eV": 6.18, "polarisation_of_plasmon_and_onset": "along c", "lowest_plasmon_eV": null, "interband_onset_eV": null, "reflectance_percent": {"450 nm": 48, "550 nm": 51, "633 nm": 54, "650 nm": 54}, "permittivity_at_633_nm": {"ε1": 0.52, "ε2": 16}, "interband_ε2": {"0.5 eV": 14, "0.75 eV": 19, "1 eV": 12, "1.25 eV": 11, "1.5 eV": 13, "2 eV": 16, "3 eV": 9.5, "5 eV": 8.9}, "colour_CIELAB": {"L*": 77, "a*": -1, "b*": 3, "C*": 4}, "sunlight_absorbed_by_an_opaque_piece_percent": 39, "daylight_through_a_10_nm_film_percent": 27, "width_of_hyperbolic_range_eV": 0.0, "absorption_of_a_small_sphere_in_water_um2_per_um3": {"400 to 700 nm": 20, "700 to 1350 nm": 7.2}, "mean_interband_ε2_from_800_to_2500_nm": 14}, "structure": {"cell": {"a": 2.99, "c": 6.501}, "sites": [["Ir", "1a", 0, 0, 0], ["Ag", "1b", 0, 0, 0.5], ["Zn", "2h", 0.5, 0.5, 0.2289]], "relaxed_in": "r²SCAN", "starting_structure": "a calculated one from the Alexandria database"}, "ground_state": {"method": "r²SCAN", "program": "dft", "energy_above_hull_meV_per_atom": 61, "magnetic_order": "none"}, "notes_on_the_results": {"notes": ["The free electrons' plasma energy is 6.48 eV (6.2 across c and 7.0 along c). The plasmon is given for light polarised along c, where the crystal conducts best. That polarisation's ε₁ first rises through zero at 2.71 eV, but with an ε₂ of 7.4 that is too damped to count as a plasmon. That polarisation has no plasmon up to 24 eV.", "Up to 8 eV, the mean ε₂ of the transitions between bands has local peaks of 19 at 0.7 eV and 16 at 2.2 eV. For light polarised along c, the ε₂ of the transitions between bands is already over 1 at 0.3 eV, the lowest energy that is looked at, so no onset is given.", "At 633 nm, by axis, ε is 3.9 + 20i across c and −6.3 + 9.0i along c. Depending on the polarisation, it reflects 51% across c and 59% along c, a contrast of 8 points.", "The absorption of a small sphere of it in water has no strong, clear peak between 0.5 and 5 eV, but rises to 53 μm² per μm³ by 5 eV. The sphere's plasmon needs ε₁ near −3.5 and a small ε₂.", "From 4.05 eV to 5.11 eV, ε₁ is negative for one polarisation and positive for another, and that is the widest of several such stretches. But to count as hyperbolic it has to be larger in size than ε₂ in both, and no such range is 0.05 eV wide. Within that stretch it comes nearest at 4.70 eV, where ε is 2.3 + 9.3i across c and −2.4 + 9.5i along c."]}, "run_times": {"this_property": ["r²SCAN single point with independent-particle optics (4 atoms, 1,000 k-points, 55 bands, k·p interpolation between the k-points): 49 s on 4 vCPUs (AMD EPYC)."]}}